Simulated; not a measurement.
{"formula": "La3LuSe6", "space_group": "Pnnm", "property": "relaxed structure and ground state", "method": {"name": "vdW-DF2", "program": "VASP 6.6.1", "in_general": "The crystal is relaxed with density functional theory in VASP, a plane-wave PAW code, using vdW-DF2, a nonlocal van der Waals functional, with spin. DFT starts from a learned potential's guess (PET-MAD or PET-OMat) where that lies near the starting structure, and from the starting structure too where the guess goes far. A few collinear magnetic orders are tried wherever a moment survives, and the relaxation keeps the starting symmetry unless such an order lowers it. All this is at 0 K, for perfectly ordered crystals, without zero-point energy, spin–orbit coupling or a Hubbard U. VASP gives the energies, forces and stresses, and our own optimiser moves the atoms and the cell, with the stress corrected for the finite cutoff."}, "structure": {"cell": {"a": 15.183, "b": 18.314, "c": 4.293}, "sites": [["La", "4g", 0.2492, 0.1021, 0], ["La", "4g", 0.3162, 0.8508, 0], ["La", "4g", 0.4547, 0.28, 0], ["Lu", "2a", 0, 0, 0], ["Lu", "2c", 0, 0.5, 0], ["Se", "4g", 0.1067, 0.2483, 0], ["Se", "4g", 0.1207, 0.8873, 0], ["Se", "4g", 0.1855, 0.7095, 0], ["Se", "4g", 0.1869, 0.4778, 0], ["Se", "4g", 0.4084, 0.5773, 0], ["Se", "4g", 0.4792, 0.1037, 0]], "relaxed_in": "vdW-DF2", "starting_structure": "a measured one from the Crystallography Open Database", "before_relaxation": {"space_group": "Pnnm", "cell": {"a": 14.62, "b": 17.574, "c": 4.154}, "sites": [["La", "4g", 0.2483, 0.0998, 0], ["La", "4g", 0.3191, 0.8488, 0], ["La", "4g", 0.4509, 0.2814, 0], ["Lu", "2a", 0, 0, 0], ["Lu", "2c", 0, 0.5, 0], ["Se", "4g", 0.105, 0.2457, 0], ["Se", "4g", 0.1255, 0.8902, 0], ["Se", "4g", 0.1866, 0.7102, 0], ["Se", "4g", 0.1875, 0.4764, 0], ["Se", "4g", 0.4091, 0.5785, 0], ["Se", "4g", 0.4767, 0.1051, 0]]}}, "values": {"volume_Å3_per_atom": 29.84, "density_g_per_cm3": 5.93, "formation_energy_eV_per_atom": -2.064, "band_gap_eV": 0.77, "least_direct_gap_eV": 0.77, "magnetic_order": "none"}, "measured": ["Measured at 193 K: a = 14.620 Å, b = 17.574 Å and c = 4.154 Å (Jin et al., Inorganic Chemistry, 2007; COD 4338937). The relaxed volume is 11.8% larger. In the measured cell, the relaxed fractional coordinates put every atom within 0.09 Å of its measured place."], "notes_on_the_results": {"notes": ["Relaxed La₃LuSe₆: space group Pnnm, 40 atoms in the primitive cell, 29.84 Å³ per atom, 5.93 g/cm³", "Neighbours: La1 has 8 Se at 3.08 to 3.49 Å. La2 has 7 Se at 3.04 to 3.26 Å. La3 has 8 Se at 3.13 to 3.34 Å. Lu1 and Lu2 have 6 Se at 2.76 to 2.92 Å [LuSe₆ octahedron, angles 84 to 96°]. Se1 and Se3 have 5 La at 3.08 to 3.44 Å. Se2 has 1 Lu at 2.76 Å and 3 La (1 at 3.04 and 2 at 3.13 Å). Se4 has 1 Lu at 2.87 Å and 4 La (2 at 3.17 and 2 at 3.28 Å). Se5 and Se6 have 2 Lu at 2.88 to 2.92 Å (94 to 96° apart) and 3 La at 3.22 to 3.49 Å.", "Formation energy: −2.064 eV per atom, from double hcp La (space group P6_3/mmc), hcp Lu (space group P6_3/mmc) and trigonal Se (space group P3_121).", "Magnetism: no moments survive from a start with parallel spins.", "Band gap (vdW-DF2): 0.77 eV, direct, at Γ."]}, "run_times": {"this_calculation": ["The learned potential PET-MAD, first guess at the structure, which DFT may not use (40 atoms): 10 s on 4 vCPUs (AMD EPYC).", "VASP, vdW-DF2 single point, 3 runs (40 atoms): from 8.4 min (6 k-points, spin-polarised, light settings) to 37 min (32 k-points) on 32 vCPUs, summing to 71 min.", "The learned potential PET-OMat, finite-difference Hessian to precondition DFT's relaxation (40 atoms): 17 s on 4 vCPUs (AMD EPYC).", "VASP, vdW-DF2 relaxation (40 atoms, 8 k-points, 5 steps): 87 min on 32 vCPUs (AMD EPYC).", "VASP, vdW-DF2 single point with band energies (40 atoms, 16 k-points, bands at 55 k-points): 2.1 h on 32 vCPUs (Intel Xeon).", "Together these used 151 vCPU-hours."]}}